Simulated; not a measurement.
{"formula": "VSe2", "space_group": "P6_3/mmc", "property": "magnetocrystalline anisotropy and orbital moments", "method": {"name": "r²SCAN with spin–orbit coupling, by second variation with a local stand-in for r²SCAN's exchange–correlation kernel in the spins' response", "program": "dft", "known_error": "Our tests hardly cover such a crystal, and so don't give its error."}, "notes": ["Orbital moments are means over a site's atoms, within atomic spheres, in second variation, and positive where parallel to the atom's spin.", "None of the insulators with first-row d³ or high-spin d⁵ ions that we set against measurement had a measured anisotropy over 0.3 meV per magnetic atom. Where the calculated one was larger, PBE and r²SCAN have differed by as much as a factor of two or three.", "The finest k-mesh has 5,184 points, with 78 empty bands and a smearing of 0.05 eV.", "The anisotropy is for 0 K, and includes the dipolar energy. We haven't tested the orbital moments against measurements.", "The remaining notes are on the crystal's structure and ground state.", "Without a U, the gap in r²SCAN+rVV10 of a compound with moments on an open d shell can be several times too narrow.", "r²SCAN+rVV10 can choose the wrong magnetic order, or give one to a crystal that really has none."], "caution": "Some of these results are doubtful; see the notes after them.", "values": {"anisotropy_constant_MJ_per_m3": -0.91, "anisotropy_energy_meV_per_magnetic_atom": -0.35, "easy_plane_at_right_angles_to": "c", "direction_is_clear_of_the_known_error": null, "orbital_moments_μB": {"spins along c": {"V": -0.009, "Se": 0.002}, "spins along a": {"V": 0.004, "Se": 0.003}}}, "structure": {"cell": {"a": 3.338, "c": 12.753}, "sites": [["V", "2b", 0, 0, 0.25], ["Se", "4f", "1/3", "2/3", 0.1261]], "relaxed_in": "r²SCAN+rVV10", "starting_structure": "a calculated one from the Open Quantum Materials Database"}, "ground_state": {"method": "r²SCAN+rVV10", "program": "dft", "energy_above_hull_meV_per_atom": 6, "magnetic_order": "antiferromagnetic"}, "notes_on_the_results": {"notes": ["In the calculated order, spins are parallel out to 5.78 Å, and opposed in all of the V–V pairs at 6.38 Å and in none at 6.68 Å. The real crystal's pattern can be another.", "These values may be far off, even in sign, since it is an insulator whose V has 0 of one spin's d orbitals, and none of the other's, over 80% full.", "Spin–orbit coupling is added to the collinear state by second variation. In r²SCAN the spin moments within atomic spheres are V ±1.05, Se ±0.09 μB. Without spin–orbit coupling, and on a rough k-mesh, the gap is about 0.4 eV.", "The spins come out lying in the plane at right angles to c. Along c they cost 0.348 meV per magnetic atom more, so K = −0.91 MJ/m³, to within about 0.01 from the k-points and their smearing. In our tests on insulators semilocal functionals have missed by as much as this K, so which direction is easiest is in some doubt.", "In meV per magnetic atom, the energy along a less that along c is made of −0.334 from spin–orbit coupling in second variation and −0.015 from the dipolar fields of every atom's moment, an anion's too (without a sample's shape). Half the change in each element's spin–orbit energy is V −0.127, Se −0.191. That splits what two elements cause together equally between them, and would add up to the first part if second order were exact.", "The DFT code's own check of how the spins respond is poor here, so second variation may be far off a self-consistent result."]}, "run_times": {"this_property": ["r²SCAN single point with force-theorem magnetic anisotropy, 2 runs (6 atoms, 192 k-points, spin-polarised): 44 s and 2.2 min (1,536-point k-mesh for the non-self-consistent bands) on 4 vCPUs (AMD EPYC).", "r²SCAN single point with force-theorem magnetic anisotropy (6 atoms, 192 k-points, 5,184-point k-mesh for the non-self-consistent bands, spin-polarised): 74 s on 16 vCPUs (AMD EPYC).", "pymatgen, Ewald sums of magnetic dipoles: 1 s on 4 vCPUs (Intel Xeon).", "Together these used 32 vCPU-minutes."]}}